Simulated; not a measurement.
{"reaction": "InF(OH)2 → InF(OH) + OH", "what": "Loss of OH from fluorodihydroxoindium as a radical, in the gas", "ligands": {"OH": "hydroxo"}, "about": "Each species is calculated as one uncharged molecule in vacuum, in its lowest form found, whatever its form in a real solid, liquid or vapour. Molecules are chosen to fill series, and some have never been made.", "series": ["Loss of OH from MF(OH)2 as a radical, in the gas", "Loss of X from InFX2 as a radical, in the gas", "Loss of OH from In(OH)2Z as a radical, in the gas", "Loss of OH from In(OH)ₙF₃₋ₙ as a radical, in the gas"], "method": {"program": "The DFT code, in Gaussian basis sets, with all electrons and scalar relativity (X2C).", "structures": "Shapes, conformers and spins were searched with the learned potential OrbMol-v2. The lowest few of each spin were then relaxed in PBE0-D3(BJ), which also gave the harmonic vibrations. That used x2c-TZVPPall on C and H, and the energies' basis on other atoms.", "energies": "Single points on those structures, each with a search for lower electronic states, in x2c-TZVPPall (quadruple zeta from K on) with added diffuse functions, and with no counterpoise correction. Open shells are unrestricted, and so is a singlet where that lowers it. Each species has the spin that is lowest in ωB97M-V, which is the main method. ωB97M(2) is a double hybrid.", "CCSD(T)": "On restricted Hartree–Fock orbitals, in x2c-TZVPPall, plus MP2's change on going to x2c-QZVPPall with added diffuse functions. Hf to Hg instead have cc-pwCVTZ-PP and cc-pwCVQZ-PP, with core potentials. The valence is correlated, with any shells just under it, and the rest is frozen. It isn't extrapolated to a complete basis.", "thermal_terms": "An ideal gas at 1 bar, of rigid rotors with PBE0-D3(BJ)'s unscaled harmonic vibrations. The entropy of modes under about 100 cm⁻¹ is damped by Grimme's formula. Only one conformer counts, so entropies and free energies of floppy molecules are rough. All the methods share these terms, and the spin–orbit shift.", "charges_and_bond_orders": "Intrinsic charges and spin populations come from the DFT code's own form of intrinsic atomic orbitals, and bond orders are Wiberg–Mayer indices in similar orbitals.", "spin_orbit_coupling": "Its shift is that of self-consistent two-component PBE0, in a triple-zeta basis with spin–orbit core potentials on heavy atoms. A light degenerate radical has its first-order lowering instead, and a free F, Cl or Br atom has its hydride's shift plus that lowering (an atom's from the DFT code's built-in PBE atom)."}, "check_against_measurements": "This reaction counts as unchecked, as the check had too few cases like it. On 36 measured main-group bond enthalpies (nearly all to H, halogens or alkyls, and none of them to Ga or In), ωB97M-V is off by a mean of 10 kJ/mol (3.1%), and passes the marks that were set beforehand.", "check_of_the_search": "Of 139 random reactions that were searched again, with 2.5 times the effort and other random starts, 0 of 263 species and 2 of 32 saddles came out over 4 kJ/mol lower. The largest fall in a barrier was 41 kJ/mol (13%). The reaction enthalpies moved by a mean of 0.1 kJ/mol (0.04%). That leaves out 1 whose repeat hadn't ended.", "products_less_reactants": {"enthalpy_at_298_K_kJ_per_mol": {"ωB97M-V": 341.6, "PBE0-D3(BJ)": 325.9, "r²SCAN-D4": 324.6, "ωB97M(2)": 346.2, "CCSD(T)": 345.0}, "agreement": "The 5 values agree on its sign. They span 22 kJ/mol, or 6% of ωB97M-V's.", "its_parts_kJ_per_mol": {"ωB97M-V electronic energy": 352.4, "spin–orbit shift": -0.8, "PBE0-D3(BJ) zero-point energy": -14.3, "heating to 298 K": 4.3}, "PBE0-D3(BJ)_entropy_at_298_K_J_per_mol_K": 156, "ωB97M-V_Gibbs_energy_at_1_bar_kJ_per_mol": {"298 K": 295, "500 K": 263, "700 K": 231}, "D3(BJ)_dispersion's_part_of_PBE0's_value_kJ_per_mol": 2.3}, "the_broken_bond_in_PBE0-D3(BJ)": {"ligand": "OH", "distances_Å": {"In–O": 1.958}, "bond_order": 0.85, "relaxed_force_constant_N_per_m": 329, "ligand's_intrinsic_charge_e": -0.45, "ligand's_Bader_charge_e": -0.58, "electronic_energy_to_part_the_unrelaxed_fragments_kJ_per_mol": 343, "their_relaxation_afterwards_kJ_per_mol": {"the rest": -7, "the ligand": 0}}, "ceilings_on_the_rate": {"method": "A rough ceiling, as no path was searched: the equilibrium constant, times the rate at which the two products would rejoin if every collision of hard spheres 5 Å across did so, and at most kT/h. A barrier to rejoining, a change of spin or the need to line up makes the real rate lower, perhaps by powers of ten. It's the forward rate alone, in the high-pressure limit, so a small molecule at a reactor's pressure can be far slower, and a surface far faster. The rates aren't checked against measurements, and an error of 10 kJ/mol changes one 8-fold at 300 °C. The methods share their entropies, whose error can be tenfold too, and isn't in the spread.", "200 °C": {"log10_of_the_rate_per_s": {"ωB97M-V": -19.5, "PBE0-D3(BJ)": -17.8, "r²SCAN-D4": -17.6, "ωB97M(2)": -20.0, "CCSD(T)": -19.9}, "spread_across_methods_in_powers_of_ten": 2.4, "in_ωB97M-V": {"set_by": "the products' parting", "ΔH_kJ_per_mol": 341, "log10_of_the_prefactor_of_exp(−ΔH/RT)_per_s": 18.2}}, "300 °C": {"log10_of_the_rate_per_s": {"ωB97M-V": -12.9, "PBE0-D3(BJ)": -11.5, "r²SCAN-D4": -11.4, "ωB97M(2)": -13.4, "CCSD(T)": -13.3}, "spread_across_methods_in_powers_of_ten": 2.0, "in_ωB97M-V": {"set_by": "the products' parting", "ΔH_kJ_per_mol": 341, "log10_of_the_prefactor_of_exp(−ΔH/RT)_per_s": 18.1}}, "400 °C": {"log10_of_the_rate_per_s": {"ωB97M-V": -8.4, "PBE0-D3(BJ)": -7.1, "r²SCAN-D4": -7.0, "ωB97M(2)": -8.7, "CCSD(T)": -8.6}, "spread_across_methods_in_powers_of_ten": 1.7, "in_ωB97M-V": {"set_by": "the products' parting", "ΔH_kJ_per_mol": 340, "log10_of_the_prefactor_of_exp(−ΔH/RT)_per_s": 18.0}}}, "species": [{"species": "InF(OH)2", "name": "fluorodihydroxoindium", "formula": "H2FInO2", "spin": "singlet", "starts_relaxed": {"by the learned potential": 32, "by DFT, until clearly higher": 4}, "in_PBE0-D3(BJ)": {"bonds_to_the_centre": [{"ligand": "F", "count": 1, "distances_Å": {"In–F": 1.953}, "bond_order": 0.6, "relaxed_force_constant_N_per_m": 320, "ligand's_intrinsic_charge_e": -0.62}, {"ligand": "OH", "count": 2, "distances_Å": {"In–O": 1.958}, "bond_order": 0.85, "relaxed_force_constant_N_per_m": 329, "ligand's_intrinsic_charge_e": -0.45}], "angles_degrees": {"F–In–O": [117], "O–In–O": [127]}, "centre's_charge_e": {"intrinsic": 1.52, "Bader": 1.91}, "dipole_moment_D": 0.11, "highest_filled_level_eV": -9.16, "orbital_gap_eV": 6.73, "zero_point_energy_kJ_per_mol": 73.7, "entropy_at_298_K_J_per_mol_K": 331, "strongest_harmonic_infrared_bands_[cm⁻¹,km/mol]": [[312, 173], [580, 58], [650, 106], [879, 97], [3893, 153]], "atoms_Å": "In 0.000 0.000 0.000; F -1.810 0.055 -0.732; O 0.193 -0.751 1.798; H -0.652 -1.030 2.156; O 1.430 0.702 -1.139; H 1.083 1.016 -1.978"}}, {"species": "InF(OH)", "name": "fluoro(hydroxo)indium", "formula": "HFInO", "spin": "doublet", "⟨S²⟩_in_ωB97M-V": 0.757, "starts_relaxed": {"by the learned potential": 24, "by DFT, until clearly higher": 4}, "in_PBE0-D3(BJ)": {"bonds_to_the_centre": [{"ligand": "F", "count": 1, "distances_Å": {"In–F": 1.96}, "bond_order": 0.67, "relaxed_force_constant_N_per_m": 302, "ligand's_intrinsic_charge_e": -0.6}, {"ligand": "OH", "count": 1, "distances_Å": {"In–O": 2.005}, "bond_order": 0.89, "relaxed_force_constant_N_per_m": 246, "ligand's_intrinsic_charge_e": -0.43}], "angles_degrees": {"F–In–O": [114]}, "centre's_charge_e": {"intrinsic": 1.03, "Bader": 1.29}, "centre's_intrinsic_spin_population": 0.68, "dipole_moment_D": 3.98, "highest_filled_level_eV": -7.04, "orbital_gap_eV": 2.94, "zero_point_energy_kJ_per_mol": 36.8, "entropy_at_298_K_J_per_mol_K": 304, "strongest_harmonic_infrared_bands_[cm⁻¹,km/mol]": [[262, 68], [537, 32], [565, 114], [779, 76], [3885, 73]], "atoms_Å": "In 0.000 0.000 0.000; F 1.507 -1.226 0.260; O 0.526 1.906 -0.330; H -0.227 2.489 -0.454"}}, {"species": "OH", "name": "hydroxyl radical", "formula": "HO", "smiles": "[OH]", "spin": "doublet", "⟨S²⟩_in_ωB97M-V": 0.753}], "run_times": ["search over shapes, conformers and spins, with the learned potential OrbMol-v2, 3 runs (2 to 6 atoms): 14 to 32 s each on 4 vCPUs (AMD EPYC, Intel Xeon).", "PBE0-D3(BJ) relaxations and vibrations, in the DFT code, 3 runs (2 to 6 atoms): 5 to 287 s each on 4 vCPUs (AMD EPYC).", "single points in four functionals, with PBE0's charges and bond orders, in the DFT code, 3 runs (2 to 6 atoms): 8 to 64 s each on 4 vCPUs (AMD EPYC).", "PBE0 single points without and with spin–orbit coupling, in the DFT code, 3 runs (2 to 6 atoms): 4 to 19 s each on 4 vCPUs (AMD EPYC, Intel Xeon).", "CCSD(T) in a triple-zeta basis, and MP2 in a quadruple-zeta one, in the DFT code, 2 runs (4 to 6 atoms): 19 to 25 s each on 8 vCPUs (AMD EPYC).", "CCSD(T) in a triple-zeta basis, and MP2 in a quadruple-zeta one, in the DFT code (2 atoms): 3 s on 4 vCPUs (AMD EPYC).", "PBE0-D3(BJ) single points of the two unrelaxed fragments, in the DFT code (4 atoms): 8 s on 4 vCPUs (AMD EPYC)."]}